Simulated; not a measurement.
{"formula": "YbNp(PO4)2", "space_group": "C2", "property": "relaxed structure and formation energy", "method": {"name": "r²SCAN", "program": "dft", "known_error": "On compounds of Pa to Cm in our tests, with or without rVV10, it missed over 50 measured formation enthalpies by 0.07 to 0.08 eV per atom and 147 volumes by 2.2% on average."}, "notes": ["The hull is built from a list of measured and predicted phases of these elements, in the same method. Most of those were relaxed by a learned potential and then loosely by DFT, which in a few left the potential's cell as it was.", "In our tests the cohesive energies of Th to Cm missed by up to 1 eV per atom.", "The states at the Fermi level are averaged over about 0.1 eV.", "A label such as O1 counts that element's sites, in the structure's order.", "r²SCAN binds trivalent Yb too weakly, by about 0.6 eV for each Yb atom beyond its usual error, and divalent YbCl₂ by 0.4, in our tests against measurement. It also puts Yb's filled 4f levels too high, which narrows the gap of a compound of divalent Yb or closes it.", "A partly filled 5f shell has several states in r²SCAN, and a calculation can end in one that is up to 0.1 eV per atom above the lowest, with another gap and another ranking of the magnetic orders.", "The moments on neptunium are the spins alone, without the orbital moment, which opposes the spin and is usually as large or larger. The real moments on neptunium, and their order, may be quite different, or they may vanish.", "Neptunium has no stable isotope, so this crystal is radioactive.", "r²SCAN can give a metal moments that are too large, or that the real one lacks, and can choose the wrong order."], "caution": "Some of these results are doubtful; see the notes after them.", "structure": {"cell": {"a": 7.455, "b": 5.038, "c": 7.943, "beta": 91.7}, "sites": [["Yb", "2a", 0, 0, 0], ["Np", "2b", 0, 0.9835, 0.5], ["P", "4c", 0.1069, 0.435, 0.7566], ["O", "4c", 0.0561, 0.2453, 0.2499], ["O", "4c", 0.0527, 0.7292, 0.7598], ["O", "4c", 0.2143, 0.3549, 0.9149], ["O", "4c", 0.2, 0.3759, 0.5878]], "relaxed_in": "r²SCAN", "before_relaxation": {"source": "a calculated one from the Alexandria database", "space_group": "C2", "cell": {"a": 7.585, "b": 5.113, "c": 7.88, "beta": 90.35}, "sites": [["Yb", "2a", 0, 0, 0], ["Np", "2b", 0, 0.981, 0.5], ["P", "4c", 0.1153, 0.4307, 0.7518], ["O", "4c", 0.0444, 0.2371, 0.2621], ["O", "4c", 0.0568, 0.7214, 0.7371], ["O", "4c", 0.2101, 0.3701, 0.917], ["O", "4c", 0.22, 0.3582, 0.5854]]}}, "values": {"formation_energy_eV_per_atom": -3.083, "energy_above_hull_meV_per_atom": 26, "cohesive_energy_eV_per_atom": 6.07, "band_gap_eV": 0.0, "states_at_fermi_level_per_eV_per_atom": 0.88, "unenhanced_sommerfeld_coefficient_mJ_per_K2_per_mol_of_atoms": 2.08, "density_g_per_cm3": 6.68, "volume_Å3_per_atom": 12.42, "magnetic_order": "ferrimagnetic", "kind_of_order_is_decided_in_this_method": false, "net_moment_μB_per_formula_unit": 3.0, "dimensions_of_bonding": 3, "is_polar": true, "nearest_neighbours_Å": {"P–O": 1.53, "Yb–O": 2.33, "Np–O": 2.42}, "neighbours": {"Yb": "8 O at 2.33 to 2.50 Å [YbO₈ triangular dodecahedron]", "Np": "8 O at 2.42 to 2.56 Å", "P": "4 O at 1.53 to 1.56 Å", "O1 and O2": "1 P at 1.54 to 1.55 Å, 1 Yb at 2.37 to 2.39 Å and 1 Np at 2.43 to 2.45 Å", "O3": "1 P at 1.53 Å and 2 Yb at 2.33 and 2.50 Å", "O4": "1 P at 1.56 Å and 2 Np at 2.42 and 2.56 Å"}, "shortest_distances_of_other_pairs_Å": {"Yb–Np": 3.97}, "lowest_mixture_of_other_formulas": [{"formula": "NpPO4", "space_group": "P2_1/c", "share_of_atoms": 0.5, "formation_energy_eV_per_atom": -3.11, "structure_is_by_analogy": true}, {"formula": "YbPO4", "space_group": "I4_1/amd", "share_of_atoms": 0.5, "formation_energy_eV_per_atom": -3.079, "structure_is_from": "the Materials Project"}], "energy_above_that_mixture_meV_per_atom": 12}, "notes_on_the_results": {"notes": ["DFT reaches this structure both by itself and after a learned potential has taken the relaxation's first steps. No distortion of lower symmetry was looked for, except any that an order of spins or orbitals brings, so the crystal may be unstable against one.", "Through its 8 O, Yb shares edges with 2 Np and 2 P, and corners with 4 Yb and 4 P. Through its 8 O, Np shares edges with 2 Yb and 2 P, and corners with 4 Np and 4 P. Through its 4 O, P shares edges with 1 Yb and 1 Np, and corners with 2 Yb and 2 Np.", "The formation energy is relative to fcc Yb, α-Np, black P (measured enthalpies usually start from red P or else from white P, which lies higher) and O₂ molecules.", "The crystal lies 26 meV per atom above another structure of this formula, one built by analogy with a form of CaNpP₂O₈, in space group P-1. That structure has a formation energy of −3.109 eV per atom and 11.7 Å³ per atom, and is listed with 24 atoms in its primitive cell. On its own mesh of k-points, that structure's gap is zero in r²SCAN (a full calculation may find another magnetic order, and a gap that differs by about 1 eV).", "The magnetic order is undecided, since the runs disagree on how the lowest states rank.", "Any gap is under 0.05 eV. Its Fermi level lies less than 0.1 eV above a gap of about 0.3 eV, with 1 electron between them for every 12 atoms, and less than 0.1 eV below a gap of about 1.6 eV, with 1 hole between them for every 12 atoms. r²SCAN puts the filled 5f levels of neptunium too high and the empty ones too low, which can close a gap, and then makes its magnetic order unreliable. Such salts are usually insulators, so the real crystal may well have a gap.", "Its bands and formation energy have no values with spin–orbit coupling, since the run with it ended with other moments than the run without, which may or may not be the coupling's doing. Those runs have no gap, with the coupling or without it."]}, "run_times": {"relaxation_and_ground_state": ["The learned potential PET-OMat, first guess at the structure, which DFT may not use (12 atoms): 8 s on 4 vCPUs (AMD EPYC).", "r²SCAN single point, 4 runs (12 atoms, spin-polarised): from 3.6 min to 10 min (both of those: 128 k-points, light settings) on 4 vCPUs (Intel Xeon), summing to 29 min.", "r²SCAN single point, 11 runs (spin-polarised): from 5.6 min (24 atoms, 64 k-points, light settings) to 38 min (48 atoms, 32 k-points, light settings) on 16 vCPUs, summing to 2.0 h.", "r²SCAN single point, 2 runs (24 atoms, 330 k-points, spin-polarised): 28 to 30 min each on 32 vCPUs (AMD EPYC).", "r²SCAN relaxation, with its SCF unconverged, 4 runs (spin-polarised): from 97 s (12 atoms, 96 k-points) to 5.5 min (24 atoms, 144 k-points) on 16 vCPUs, summing to 14 min.", "r²SCAN relaxation, 2 runs (12 atoms, spin-polarised): 12 min (288 k-points, 9 steps) and 15 min (96 k-points, 8 steps) on 16 vCPUs.", "r²SCAN relaxation, 2 runs (spin-polarised): 23 min (24 atoms, 144 k-points, 2 steps) and 24 min (12 atoms, 605 k-points, 6 steps) on 32 vCPUs (Intel Xeon).", "r²SCAN single point, with its SCF unconverged, 4 runs (24 atoms, spin-polarised): from 1.8 min (64 k-points, light settings) to 44 min (330 k-points) on 16 vCPUs, summing to 61 min.", "r²SCAN single point with band energies, 4 runs (12 atoms, 605 k-points, spin-polarised): from 5.7 min (bands at 394 k-points) to 11 min (bands at 12 k-points) on 16 vCPUs, summing to 32 min.", "r²SCAN single point with density of states (12 atoms, 147 k-points, 1,176-point k-mesh for the density of states, spin-polarised): 5.2 min on 16 vCPUs (Intel Xeon).", "r²SCAN+SOC single point with density of states (12 atoms, 147 k-points, 1,176-point k-mesh for the density of states): 40 min on 16 vCPUs (Intel Xeon).", "Together these used 137 vCPU-hours."]}}